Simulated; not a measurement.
{"formula": "MgSiP2", "space_group": "I-42d", "property": "point defect", "of": {"defect": "interstitial Si"}, "method": {"name": "HSE06 supercell at one k-point, with the atoms held where r²SCAN left them after a search in PBEsol, and corrected for its size", "program": "VASP 6.6.1, with our DFT code for the band gap and the permittivities, and pydefect 0.10.1 for the correction", "known_error": "This sort of defect wasn't checked systematically, but donors' levels deeper than 0.1 eV were 0.3 eV from measured ones on average, and anion vacancies' 0.5 eV."}, "notes": ["Charges from +4 to 0 were calculated, in a supercell of 48 atoms whose images lie 10.4 Å apart. There, at one mean-value k-point, away from Γ, VASP relaxed 31 defect structures with PBEsol, and then, with r²SCAN, the best at each charge that the defect held. A relaxation stops, often at its first step in the second functional, once it is predicted to gain under 4 meV more in the first or 8 meV in the second, and that gain is counted. One that runs out of steps may have up to 50 meV left. The size correction (after Kumagai and Oba) uses a static permittivity of 10.0 to 10.4 by axis.", "VASP then ran HSE06 on six of the defect's structures and on the perfect cell, with the atoms held. Those are the states that were stable in r²SCAN or might become so, and the hybrid hasn't tested any other charge. The valence-band top is the perfect cell's highest level, moved by r²SCAN's step from its k-point to the true top, and the gap of 2.0 eV is HSE06's by our DFT code.", "Only its likeliest places were calculated, so a lower one may have been missed. Only the nearest neighbours are listed, so longer bonds may be left out.", "Each charge's spin was chosen in PBEsol, at a k-point that splits degenerate levels, so a higher one may be the true one.", "The remaining notes are on the crystal's structure and ground state.", "The gap in r²SCAN is typically 20 to 30% too narrow, by our tests."], "structure": {"cell": {"a": 5.722, "c": 10.192}, "sites": [["Mg", "4a", 0, 0, 0], ["Si", "4b", 0, 0, 0.5], ["P", "8d", 0.2927, 0.25, 0.125]], "relaxed_in": "r²SCAN", "starting_structure": "a calculated one from the Open Quantum Materials Database"}, "values": {"host_band_gap_eV": 2.0, "stable_charges": [4, 2, 0], "further_charges_may_be_stable": true, "transition_levels": [{"charges": "+4/+2", "above_valence_band_eV": 0.4, "below_conduction_band_eV": 1.6}, {"charges": "+2/0", "above_valence_band_eV": 0.93, "below_conduction_band_eV": 1.07}]}, "ground_state": {"method": "r²SCAN", "program": "our DFT code", "energy_above_hull_meV_per_atom": 0, "magnetic_order": "none"}, "notes_on_the_results": {"notes": ["As the Fermi level rises through the gap, the defect's charge goes from +4 to +2, then 0. (+4/+2) lies 0.40 eV above the valence-band top and 1.60 eV below the conduction-band bottom. It takes more than one electron at once (negative U), and there the charge +3 lies 0.13 eV higher. (+2/0) lies 0.93 eV above the valence-band top and 1.07 eV below the conduction-band bottom. It takes more than one electron at once, but there the charge +1 lies 0.09 eV higher, so near that a negative U isn't shown. No negative state was found to be stable in the gap.", "Counting from the valence-band top, the study from r²SCAN's energies, in the same gap, has (+4/+2) at 0.43 eV; (+2/0) at 0.92 eV.", "At a charge of +2, it has 6 P at 2.54 to 3.01 Å, 2 Mg at 2.64 to 2.67 Å and 2 Si at 2.73 Å. At a charge of 0, it has 2 P at 2.19 to 2.46 Å and 1 Si at 2.23 Å, and one P atom has moved 0.8 Å off its site. At a charge of +4, it has 4 P at 2.33 to 2.40 Å, and one Mg atom has moved 3.0 Å away from it.", "Where this defect's charge is +4 or +3, an atom has left its site, or a carrier lies some way off, so the defect has no clear centre. The size correction's point charge is then put at whichever of several places, among the defect's parts, makes the correction largest. One point charge describes so extended a defect only roughly, so those energies and their levels are less sure.", "No run was made at a negative charge, since the search stops where PBEsol shows no level of the defect's own for more electrons, so such a state isn't ruled out. At charges of +4, +2 and 0, ten of the structures began with this Si exchanged with a nearby Mg. Low-lying results were relaxed at neighbouring charges too. At least one of those runs didn't settle, or rearranged the whole cell, and is left out. The promising ones were relaxed with r²SCAN too, and were to count only where they lay over 0.05 eV below the best other structure. In VASP's runs with r²SCAN, those led to a lower structure than the rest of the search did, by 0.62 eV at +4. At +3 the hybrid was run both on the best of those structures and on the best other one, and took the lower by its own energies. At +3 that is the first of the two, which isn't r²SCAN's choice. At +4 and +3 this Si has taken the place of one Mg, and lies 0.09 to 0.18 Å from that site. So the defect is there really Si on Mg's site, with an interstitial Mg 3.06 Å away. At +4 that Mg has 4 P at 2.39 to 2.48 Å, 2 Mg at 2.87 to 2.91 Å and 1 Si at 2.91 Å. No barrier between the forms was calculated, so a higher one may persist, with other levels. Not every stable charge has that form, and a level between two forms holds only in equilibrium, since the atoms have to change places. At +3 a structure with this Si on Mg's site and one with it as an ordinary interstitial are about equally low, so which of them the defect takes is uncertain. Once this Si has the site of one Mg, and that atom lies about 4.2 Å away or more, the two are taken as separate defects, and aren't counted here. Those may together cost less."]}, "run_times": {"this_property": ["Our DFT code, r²SCAN single point (8 atoms, 75 k-points): 5 s on 4 vCPUs (AMD EPYC).", "Our DFT code, HSE06 single point with band energies (8 atoms, 75 k-points, bands at 4 k-points): 31 s on 16 vCPUs (AMD EPYC).", "Our DFT code, r²SCAN single point with band energies (8 atoms, 5×5×5 k-mesh, bands at 4 k-points): 7 s on 4 vCPUs (AMD EPYC).", "Our DFT code, r²SCAN DFPT Γ-point phonons, permittivity and Born charges with their ground state (8 atoms, 5×5×5 k-mesh, 5×5×5 k-mesh for the density and further k-points of its own for the field's response): 1.8 min on 4 vCPUs (Intel Xeon).", "pydefect, finite-size charge corrections, 32 runs: 2 to 4 s each on 4 vCPUs, summing to 76 s.", "Its runs, timed or not, include those on the perfect crystal, and the semilocal search for the defect's structures."]}}